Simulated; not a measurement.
{"formula": "ScPSe", "space_group": "P4/nmm", "property": "relaxed structure and formation energy", "method": {"name": "r²SCAN", "program": "dft", "known_error": "On compounds other than oxides and halides in our tests, it missed measured formation enthalpies by 0.06 eV per atom and volumes by 1.6% on average. Its competing phases and elements may have used any of our builds. Put on one zero, their energies agreed within 0.13 meV per atom in nine of ten, but about one magnetic run in fifty ended in another state."}, "notes": ["A learned potential took the relaxation's first steps, and DFT finished it. No distortion of lower symmetry was looked for, except any that an order of spins or orbitals brings, so the crystal may be unstable against one.", "The hull is built from a list of measured and predicted phases of these elements, in the same method. Most of those were relaxed by a learned potential and then loosely by DFT, which in a few left the potential's cell as it was.", "In our tests the cohesive energies of 22 transition metals missed by 0.4 eV per atom on average, and a compound carries its elements' errors in proportion.", "The states at the Fermi level are averaged over about 0.1 eV.", "The formation energy is relative to hcp Sc (ferromagnetic in r²SCAN, unlike the real metal; the moments lower that metal by about 40 meV per Sc atom), black P (measured enthalpies usually start from red P or else from white P, which lies higher) and trigonal Se.", "Our list of phases has no other structure of this formula, so none was compared."], "structure": {"origin_choice": 2, "cell": {"a": 3.599, "c": 8.457}, "sites": [["Sc", "2c", 0.25, 0.25, 0.2593], ["P", "2a", 0.75, 0.25, 0], ["Se", "2c", 0.25, 0.25, 0.6297]], "relaxed_in": "r²SCAN", "before_relaxation": {"source": "a calculated one from the Alexandria database", "space_group": "P4/nmm", "origin_choice": 2, "cell": {"a": 3.591, "c": 8.498}, "sites": [["Sc", "2c", 0.25, 0.25, 0.255], ["P", "2a", 0.75, 0.25, 0], ["Se", "2c", 0.25, 0.25, 0.6305]]}}, "values": {"formation_energy_eV_per_atom": -1.387, "energy_above_hull_meV_per_atom": 83, "cohesive_energy_eV_per_atom": 4.7, "band_gap_eV": 0.0, "states_at_fermi_level_per_eV_per_atom": 0.29, "unenhanced_sommerfeld_coefficient_mJ_per_K2_per_mol_of_atoms": 0.69, "density_g_per_cm3": 4.7, "volume_Å3_per_atom": 18.26, "magnetic_order": "none", "dimensions_of_bonding": 3, "is_polar": false, "nearest_neighbours_Å": {"P–P": 2.54, "Sc–Se": 2.71}, "neighbours": {"Sc": "5 Se (4 at 2.71 and 1 at 3.13 Å) and 4 P at 2.84 Å", "P": "4 P at 2.54 Å and 4 Sc at 2.84 Å", "Se": "5 Sc (4 at 2.71 and 1 at 3.13 Å)"}, "shortest_distances_of_other_pairs_Å": {"Sc–Sc": 3.6}, "lowest_mixture_of_other_formulas": [{"formula": "Sc2Se3", "space_group": "Fddd", "share_of_atoms": 0.556, "formation_energy_eV_per_atom": -1.97, "structure_is_from": "the Materials Project"}, {"formula": "ScP", "space_group": "Fm-3m", "share_of_atoms": 0.222, "formation_energy_eV_per_atom": -1.693, "structure_is_from": "the Materials Project"}, {"formula": "P", "share_of_atoms": 0.222}], "energy_above_that_mixture_meV_per_atom": 83}, "notes_on_the_results": {"notes": ["Through its 4 P and 5 Se, Sc shares faces with 4 Sc, edges with 8 Sc, and corners with 4 Sc.", "The strongest bonds, judged by their lengths, form a three-dimensional network, which would be layers without the Sc–Se bonds of 3.13 Å or more.", "No lower state came from starting with parallel spins.", "It has no gap, as the valence and conduction bands overlap, by at least 0.47 eV."]}, "run_times": {"relaxation_and_ground_state": ["The learned potential PET-MAD, first guess at the structure, which DFT may not use (6 atoms): 12 s on 4 vCPUs (AMD EPYC).", "r²SCAN single point, 5 runs (6 atoms): from 7 s (100 k-points, spin-polarised) to 15 s (294 k-points, spin-polarised, light settings) on 4 vCPUs (Intel Xeon), summing to 57 s.", "r²SCAN relaxation (6 atoms, 384 k-points, 6 steps): 24 s on 4 vCPUs (Intel Xeon).", "r²SCAN single point with band energies, 3 runs (6 atoms, 384 k-points): from 10 s (bands at 205 k-points) to 17 s (bands at 37 k-points) on 4 vCPUs (Intel Xeon), summing to 39 s.", "r²SCAN single point with band energies (6 atoms, 384 k-points, bands at 615 k-points): 7 s on 16 vCPUs (Intel Xeon).", "Together these used 11 vCPU-minutes."]}}